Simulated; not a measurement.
{"formula": "ScPaGe2O8", "space_group": "I-4m2", "property": "orbital make-up of the electronic states", "method": {"name": "r²SCAN, with Löwdin's projections of the states", "program": "our DFT code", "known_error": "In our tests on 61 crystals, our DFT code and VASP agreed within 0.05 eV on a centre and 1 point on a share nine times in ten, but another choice of orbitals often changes a share by 10 to 60% of itself, and typically moves a centre by 0.1 eV, or by 0.3 for an early metal's d and 0.7 for a metal's p."}, "notes": ["Our DFT code projects the states on free atoms' orbitals, made orthogonal by Löwdin's method, and our own script averages over energy, so counts and shares are approximate.", "A shell's centre is the mean energy of the middle 80% of its filled states, over all its element's atoms, and its marks are the means around their 10% and 90% points. Its count includes its share of the bonds, so a formally empty shell has one too.", "What a shell has below the lowest energy that is counted, as in the 2s bands of N, O and F, is left out, so its count can be short.", "Energies are from the valence-band top, and states are counted down to −12 eV, or −17 for Ge 4s. A shell may have gaps between its marks, so its centre is a mean and needn't be a level. Weight in a distant band can pull a mark far out, and the centre too.", "In reality the 5f states of Pa are much changed by spin–orbit coupling and by correlation, which are left out, so their figures are only a rough guide.", "The shares of the highest filled and the lowest empty state are means over any states that are degenerate with them. Those within 0.3 eV can differ, since a flatter band nearby can outweigh that state.", "The rest of the states lies in shells that aren't named, such as most elements' outer s, or in no orbital, as between the atoms. Most metals' empty p shells aren't projected on, so their neighbours' counts and shares take in part of that weight.", "The d shells of Sc and Pa are wide enough to take in part of the neighbours' states, so their weight in the filled states can be too high.", "The remaining notes are on the crystal's structure and ground state.", "Few compounds of Pa have been made, so a missing competing phase is likelier than usual.", "Where empty 5f levels set the gap, that in r²SCAN can be far narrower than a hybrid functional's, and we haven't tested it against measurement.", "With spin–orbit coupling a gap in r²SCAN is usually too narrow, so it needn't be nearer the real one than the gap without."], "structure": {"cell": {"a": 6.847, "c": 6.383}, "sites": [["Sc", "2a", 0, 0, 0], ["Pa", "2c", 0, 0.5, 0.25], ["Ge", "2b", 0, 0, 0.5], ["Ge", "2d", 0, 0.5, 0.75], ["O", "8i", 0.1853, 0, 0.6864], ["O", "8i", 0.3099, 0, 0.0651]], "relaxed_in": "r²SCAN", "starting_structure": "a calculated one from the Alexandria database"}, "values": {"filled_shells": {"Sc 3d": {"electrons_per_atom": 1.1, "centre_eV": -2.42, "lower_mark_eV": -4.7, "upper_mark_eV": -0.9}, "Pa 6d": {"electrons_per_atom": 1.5, "centre_eV": -3.22, "lower_mark_eV": -5.5, "upper_mark_eV": -1.5}, "Pa 5f": {"electrons_per_atom": 1.4, "centre_eV": -1.93, "lower_mark_eV": -4.3, "upper_mark_eV": -0.6}, "Ge 4s": {"electrons_per_atom": 0.6, "centre_eV": -6.65, "lower_mark_eV": -11.4, "upper_mark_eV": -4.9}, "Ge 4p": {"electrons_per_atom": 0.9, "centre_eV": -3.71, "lower_mark_eV": -4.7, "upper_mark_eV": -2.1}, "O 2p": {"electrons_per_atom": 4.9, "centre_eV": -2.04, "lower_mark_eV": -4.8, "upper_mark_eV": -0.4}}, "shares_within_0.3_eV_of_the_valence_band_top_percent": {"O 2p": 94, "Pa 5f": 2, "the rest": 3}, "shares_within_0.3_eV_of_the_conduction_band_bottom_percent": {"Pa 5f": 89, "O 2p": 6, "Pa 6d": 1, "Ge 4s": 1, "Sc 3d": 1, "Ge 4p": 1, "the rest": 2}, "shares_of_the_highest_filled_state_percent": {"O 2p": 93, "Pa 5f": 3, "the rest": 4}, "shares_of_the_lowest_empty_state_percent": {"Pa 5f": 93, "O 2p": 4, "Sc 3d": 1, "the rest": 1}}, "ground_state": {"method": "r²SCAN", "program": "our DFT code", "energy_above_hull_meV_per_atom": 41, "magnetic_order": "none"}, "run_times": {"this_property": ["Our DFT code, r²SCAN single point with density of states (12 atoms, 6×6×6 k-mesh, 12×12×12 k-mesh for the density of states): 29 s on 16 vCPUs (Intel Xeon)."]}}